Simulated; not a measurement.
{"formula": "Na5Zr2F13", "space_group": "C2/m", "property": "lattice thermal conductivity", "of": {"temperature_K": 600}, "method": {"name": "the phonons' Boltzmann equation with three-phonon, four-phonon and isotope scattering, and wave-like tunnelling between branches, on forces from r²SCAN", "program": "The DFT code, phono3py 4.13 and FourPhonon 1.3, with our own scripts for the force constants", "known_error": "In our tests near 300 K, some in PBEsol, crystals that were too anharmonic for this method or had imaginary modes came out at 0.3 to 4 times the measured value."}, "notes": ["The crystal is taken as perfectly ordered, and any mixing of its elements on one kind of site, as in a solid solution, would usually lower the conductivity, and greatly if their masses differ widely.", "An element's sites are numbered in the order in which the structure lists them.", "Wavevectors q are in the reciprocal axes of the conventional cell.", "The remaining notes are on the crystal's structure and ground state.", "The gap of a halide in r²SCAN is typically 25 to 35% too narrow, by our tests."], "caution": "Some of these results are doubtful; see the notes after them.", "structure": {"cell": {"a": 11.559, "b": 5.485, "c": 8.403, "beta": 97.22}, "sites": [["Na", "2a", 0, 0, 0], ["Na", "4i", 0.1642, 0, 0.4278], ["Na", "4i", 0.2778, 0, 0.8454], ["Zr", "4i", 0.4266, 0, 0.255], ["F", "2d", 0, 0.5, 0.5], ["F", "8j", 0.0623, 0.261, 0.249], ["F", "8j", 0.134, 0.2729, 0.9312], ["F", "8j", 0.1821, 0.2616, 0.6431]], "relaxed_in": "r²SCAN", "starting_structure": "a calculated one from the Materials Project"}, "values": {"conductivity_W_per_m_K": null}, "ground_state": {"method": "r²SCAN", "program": "dft", "energy_above_hull_meV_per_atom": 0, "magnetic_order": "none"}, "notes_on_the_results": {"notes": ["The conductivity isn't settled, since at 600 K the calculated widths of its phonons are on average 28.4% of their frequencies, counting none as over 100%, and we trust this perturbation theory only up to 8%. Without four-phonon scattering, whose calculated rates are unsure once they are so high, the mean width would be 15.8%. The fitted force constants give no imaginary phonon.", "The solution itself came to 0.86 W/(m K), as a mean over directions. That and the figures below may be far off, and count as no values. In our tests, crystals that were too anharmonic mostly came out at 0.4 to 0.9 times their measured conductivities, but CuI at 4 times. The force constants were fitted to the forces in 70 randomly displaced supercells, with Born charges found by perturbation theory with r²SCAN.", "By direction, the solution came to 0.72 W/(m K) along a, 0.91 along b and 0.94 along c, and its principal values are 0.71, 0.91 and 0.96. The lowest lies 11° from a.", "The heat capacity is 3.01 MJ/(m³ K). In displacements as large as classical thermal motion's, the cubic forces are 28% of the harmonic ones. The strongest bonds set that figure, which says little of a loosely held atom. Over all the modes, most of which carry little heat, the phonons' widths are on average 28.4% of their frequencies, and would be 15.8% without four-phonon scattering. Four-phonon collisions make 36% of the scattering of those that carry the heat.", "Half of the heat is carried by phonons below 67 cm⁻¹, and nine tenths below 488, in a spectrum that reaches 593. Half is carried by free paths of over 0.49 nm, in modes that hold 1.9% of the heat capacity. Half is carried by phonons that are faster than 2.1 km/s, and half by those that live longer than 0.24 ps. These medians follow whichever modes still carry the heat, so more scattering can raise them.", "By frequency, in steps of 100 cm⁻¹ from zero, the shares of the heat are 58, 11, 6, 5, 12 and 8%. By branch, counted from the lowest at each wavevector, the first 6 carry 11, 24, 14, 4, 2 and 1%, and the other 54 together 43%.", "These are the 8 modes with the largest shares of the heat on this mesh of 270 wavevectors, each with its number of equivalent wavevectors, its frequency, speed and lifetime, and their joint share: branch 3 at q = (0, 0, 1/5), ×2, 42 cm⁻¹, 5.0 km/s, 1.6 ps, 4.1%; branch 2 at q = (0, 0, 1/5), ×2, 23 cm⁻¹, 3.0 km/s, 4.7 ps, 4.0%; branch 2 at q = (1/3, 0, 0), ×2, 27 cm⁻¹, 2.8 km/s, 2.8 ps, 2.6%; branch 1 at q = (0, 1/9, 1/5), ×4, 27 cm⁻¹, 2.6 km/s, 2.1 ps, 2.4%; branch 3 at q = (0, 1/9, 0), ×2, 34 cm⁻¹, 4.4 km/s, 1.6 ps, 2.3%; branch 2 at q = (1/3, 0, −1/5), ×2, 32 cm⁻¹, 2.8 km/s, 2.7 ps, 2.1%; branch 3 at q = (1/3, 0, 0), ×2, 48 cm⁻¹, 4.8 km/s, 0.76 ps, 2.1%; branch 2 at q = (1/3, 1/9, −1/5), ×4, 37 cm⁻¹, 2.7 km/s, 1.5 ps, 1.8%. The modes nearest Γ also stand for the longer waves that the mesh misses, so their shares, and those of the lowest frequencies, depend on the mesh. The four-phonon rates are sampled at random, so the lifetime and share of a mode that is scattered mostly that way can be far off.", "It would be 19% higher without four-phonon scattering, the same with one isotope of each element, and the same by relaxation times, which treat every collision as resisting the flow. Tunnelling between modes gives 75% of it, or 0.65 W/(m K), which is left out of the shares of the heat above. Our own correction for the longest sound waves, which phono3py's mesh samples poorly, gives 3% of the conductivity. In grains of 100 nm, whose walls scatter every phonon, it is 0.86 W/(m K), or 100% as much. That includes 0.65 W/(m K) of tunnelling, which was calculated again with the walls' scattering added to the modes' widths. Of the heat in those grains, tunnelling aside, half is carried below 68 cm⁻¹ and nine tenths below 489, and the lowest three branches carry 49%. With tunnelling, the conductivity within such a grain is 0.72 W/(m K) along a, 0.91 along b and 0.93 along c. Tunnelling isn't calculated again for the mean values without four-phonon scattering and with one isotope of each element, but is held at 0.65 W/(m K).", "By the fitted force constants, the lowest optical mode at Γ is 49 cm⁻¹, with 88% of its kinetic energy on F (33% on F2 and 28% on F1) and 10% on Na (10% on Na2); and the lowest mode of the waves that double the cell, at q = (1, 0, 1/2), is 30 cm⁻¹, with 71% of its kinetic energy on F (28% on F2 and 25% on F1) and 26% on Zr. Under 40 cm⁻¹ the fit can be off by tens of cm⁻¹, and can hide a weak instability. A mode can be low because its atoms are heavy, so these shares needn't show which atom is held most loosely.", "At 600 K its phonons are strongly damped. Heat then also shifts their frequencies, which is left out, and can change the value by a third or more.", "A separate calculation of its harmonic spectrum, by frozen waves, found no imaginary mode at its own wavevectors.", "The remaining notes are on the crystal's structure and ground state.", "Learned potentials relaxed some other structures of this formula and put them higher, and DFT didn't calculate them, so one may still be lower."]}, "run_times": {"this_property": ["Drawing of randomly displaced supercells: 2 s on 4 vCPUs (AMD EPYC).", "r²SCAN single point, 70 runs: from 5 s (60 atoms, 6 k-points) to 15 s (100 atoms, 6 k-points) on 16 vCPUs (AMD EPYC), summing to 12 min.", "r²SCAN single point, 4 runs (60 atoms, 4 k-points): 13 to 14 s each on 4 vCPUs (AMD EPYC), summing to 54 s.", "r²SCAN DFPT permittivity and Born charges with their ground state (20 atoms, 36 k-points, further k-points of its own for the field's response): 4 s on one H100 GPU.", "phono3py and FourPhonon, phonon Boltzmann transport with three-phonon scattering and randomly sampled four-phonon processes, after a fit of force constants to given forces (20 atoms, 270 three-phonon q-points): 4.5 min on 16 vCPUs (AMD EPYC).", "Together these used 4.4 vCPU-hours and 4 s of an H100."]}}